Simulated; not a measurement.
{"molecule": "Mo(allyl)(CO)2", "what": "How (allyl)dicarbonylmolybdenum ionises, takes up an electron and breaks into ions, in the gas", "formula": "C5H5MoO2", "ligands": {"allyl": "allyl", "CO": "carbonyl"}, "about": "Each species is calculated as one molecule in vacuum, in its lowest form found. Molecules are chosen to fill series, and some have never been made.", "series": ["The ions of M(allyl)(CO)2, in the gas", "The ions of Mo(CO)2X, in the gas", "The ions of Mo(allyl)(CO)ₙ, in the gas", "Ions by the loss of allyl from M(allyl)(CO)2, in the gas", "Ions by the loss of X from Mo(CO)2X, in the gas", "Ions by the loss of allyl from Mo(allyl)(CO)ₙ, in the gas", "Ions by the loss of CO from M(allyl)(CO)2, in the gas", "Ions by the loss of CO from Mo(CO)2X, in the gas"], "method": {"program": "PySCF 2.15.1, with density fitting. Our own code converges most of its orbitals, by direct minimisation, moves the atoms, and does some of its sums in a faster order.", "structures": "Relaxed in ωB97X-D3(BJ) and def2-TZVP (def2-SVP on C and H past 12 atoms), with core potentials beyond Kr, and with diffuse s and p functions for an anion. Differences of its forces gave the harmonic vibrations. Hirshfeld's charges and spins rest on spherical, spin-restricted Hartree–Fock atoms in their ground configurations, with fractional fillings.", "search": "A neutral's shapes, conformers and spins were searched with the learned potential OrbMol-v2, and then with DFT. Each ion was relaxed in its likely spins, first in def2-SVP, from the neutral's structure, from forms that the potential proposed and, with up to 8 atoms, from stretched and bent ones. It's the lowest form that any start reached, even if its bonds changed. Other isomers weren't searched for, and may lie lower.", "energies": "Differences of single points on those structures, with all electrons and scalar relativity (X2C), in x2c-TZVPPall with diffuse s, p and d functions (on H, x2c-TZVPall with a diffuse s). Each electronic state is the lowest found in ωB97X-D3(BJ), and the other methods start from it. Open shells are unrestricted, and so is a singlet where that was found to lower it. The main method is ωB97M-V, whose VV10 term is added after convergence, and B2GP-PLYP is a double hybrid. Each species has the spin that is lowest in ωB97M-V, unless all three other functionals put another lower. PBE0, and r²SCAN more so, tend to spread a hole or an extra electron too widely, which makes such ions too stable. An anion counts only if it holds its electron, in ωB97M-V and at its own structure, since the energy of one that doesn't depends on the basis.", "CCSD(T)": "On BHandHLYP's determinant of the same state, in x2c-QZVPPall with diffuse s to f functions (on H, x2c-TZVPPall with diffuse s and p). The empty orbitals are cut to the natural ones with fillings over about 10⁻⁴, and MP2 adds the rest. The valence is correlated, with the outer core of groups 1 to 12 and the filled d shell of groups 13 and 14. It isn't extrapolated to a complete basis.", "shared_terms": "Every method's value includes the same spin–orbit shift, from two-component X2C with Boettger's screening, in a split-valence basis, with 30% exact and 70% non-collinear Slater exchange, whose spin part is scaled where a transition metal's spin would otherwise change. In tests that scaling itself lowered a state by up to 0.14 eV (2% of an ionisation energy), and which states had it isn't recorded. The shift can also miss much of a degenerate level's lowering, which matters most in small radicals of heavy metals. Adiabatic values and thresholds are for 0 K, with the same unscaled zero-point energies. Vertical ones have none. An affinity is positive where the anion lies below the neutral.", "neutrals_whose_search_was_refined_in_PBE0-D3(BJ)_in_dft": ["Mo(allyl)(CO)2", "Mo(CO)2", "allyl", "CO"]}, "checks_against_measurements": ["On 24 measured vertical ionisation energies of transition metals' compounds (d⁰ and d¹⁰ halides and oxides, metallocenes and two carbonyls), ωB97M-V is off by a mean of 0.22 eV (2.3%), which passes the limit of 5% that was set beforehand, as do its trends. It had no case like this one, so this counts as unchecked.", "On 23 measured adiabatic ionisation energies of transition metals' compounds (small oxides, carbonyls, Cp compounds and three monofluorides), ωB97M-V is off by a mean of 0.22 eV (2.9%), which passes the limit of 5% that was set beforehand, as do its trends. It had no case like this one, so this counts as unchecked.", "On 36 measured adiabatic electron affinities of transition metals' compounds (mostly oxides and carbonyls, with only two halides), ωB97M-V is off by a mean of 0.20 eV (9.8%), which passes the limit of 12% that was set beforehand, as do its trends. It had no case like this one, so this counts as unchecked.", "On 14 measured vertical detachment energies (two thirds of them of metal halides' closed-shell anions), ωB97M-V is off by a mean of 0.13 eV (2.7%), but that is too few to judge. It gave no value for 1 more. Its mean signed error is -2.0%, and its largest is 0.22 eV. Its differences between related molecules are 17% off, and 5 of the 5 that are clearly not zero have the right sign. The other methods' mean errors are PBE0-D3(BJ) 11.1% on 14, r²SCAN-D4 15.0% on 14, B2GP-PLYP-D3(BJ) 5.4% on 14, CCSD(T) 1.2% on 14.", "On 16 measured thresholds of dissociative ionisation (of halomethanes, three hydrides and three carbonyls), ωB97M-V is off by a mean of 0.25 eV (2.1%), which passes the limit of 3% that was set beforehand, as do its trends. It had no case like this one, so this counts as unchecked.", "Vertical affinities and the other thresholds have no check of their own."], "check_of_the_search": "120 of these molecules, of up to 25 atoms, were drawn at random and calculated again from other starts, with twice the search. Of 63 main-group ones, 59 kept their ionisation energies and adiabatic affinity within 0.05 eV (about 0.5% of an ionisation energy), and in 1 a value changed by over 0.2 eV or only one search found the ion. Of 57 with a transition metal, 54 kept their ionisation energies and adiabatic affinity within 0.05 eV (about 0.5% of an ionisation energy), and in none a value changed by over 0.2 eV or only one search found the ion.", "check_in_a_second_code": "Psi4 1.11 repeated ωB97M-V's single points for 56 small molecules drawn at random, from its own first guess and with no search for the electronic state. Of 99 adiabatic ionisation energies and affinities, 88 agree within 0.02 eV (about 0.2% of an ionisation energy, or 1% of an affinity), and 9 differ by over 0.1 eV. In 8 of those Psi4's total energies are the higher, as they would be if it stopped in a higher state. The median difference is 0.3 meV. ", "doubts": ["Some of these results are doubtful; see the notes after them."], "ionisation": {"vertical_ionisation_energy": {"eV": {"ωB97M-V": 7.18, "PBE0-D3(BJ)": 7.27, "r²SCAN-D4": 7.31, "B2GP-PLYP-D3(BJ)": 7.4, "CCSD(T)": 7.33}, "agreement": "They agree on its sign, and span 0.22 eV (3% of ωB97M-V's).", "of_which_eV": {"spin–orbit": 0.0}}, "adiabatic_ionisation_energy": {"eV": {"ωB97M-V": 6.6, "PBE0-D3(BJ)": 6.71, "r²SCAN-D4": 6.82, "B2GP-PLYP-D3(BJ)": 6.71, "CCSD(T)": 6.68}, "agreement": "They agree on its sign, and span 0.22 eV (3% of ωB97M-V's).", "of_which_eV": {"zero-point": 0.07, "spin–orbit": 0.0}}, "the_ion's_relaxation_from_the_neutral's_structure_in_ωB97M-V_eV": -0.65, "the_orbital_that_is_emptied_in_ωB97M-V": {"percent_on": {"Mo 4d": 72, "O 2p": 12, "C 2p": 12}, "rms_radius_Å": 1.6, "without_that_electron_it_is_a": "triplet"}}, "attachment": {"vertical_electron_affinity": {"eV": {"ωB97M-V": 1.37, "PBE0-D3(BJ)": 1.45, "r²SCAN-D4": 1.48, "B2GP-PLYP-D3(BJ)": 1.71, "CCSD(T)": 1.62}, "agreement": "They agree on its sign, and span 0.34 eV (25% of ωB97M-V's).", "of_which_eV": {"spin–orbit": 0.0}}, "adiabatic_electron_affinity": {"eV": {"ωB97M-V": 1.66, "PBE0-D3(BJ)": 1.79, "r²SCAN-D4": 1.86, "B2GP-PLYP-D3(BJ)": 2.05, "CCSD(T)": 1.96}, "agreement": "They agree on its sign, and span 0.39 eV (23% of ωB97M-V's).", "of_which_eV": {"zero-point": 0.05, "spin–orbit": 0.0}}, "anion's_vertical_detachment_energy": {"eV": {"ωB97M-V": 2.01, "PBE0-D3(BJ)": 2.09, "r²SCAN-D4": 2.12, "B2GP-PLYP-D3(BJ)": 2.34, "CCSD(T)": 2.24}, "agreement": "They agree on its sign, and span 0.33 eV (16% of ωB97M-V's).", "of_which_eV": {"spin–orbit": 0.0}}, "the_ion's_relaxation_from_the_neutral's_structure_in_ωB97M-V_eV": -0.25, "the_extra_electron's_orbital_in_the_relaxed_anion_in_ωB97M-V": {"percent_on": {"Mo 4d": 60, "C 2p": 23, "O 2p": 12}, "rms_radius_Å": 1.9, "without_that_electron_it_is_a": "doublet"}}, "breaking": {"a_threshold_is": "The least energy that an electron has to bring, for two parts at rest in their lowest forms. An ion can appear later than that, since no barrier or rate of breaking is calculated, and attachment happens only at the molecule's resonances, which aren't calculated either. A negative threshold means that the step gives out energy. To break a bond into neutrals or an ion pair, an electron usually has to excite the molecule first, which can take several eV more than the energy given. Only the breaks that are listed were calculated, and another, such as one within a ligand or the loss of H2 or HX, may need less.", "breaks": [{"parts": [{"species": "Mo(CO)2", "name": "dicarbonylmolybdenum", "spins": {"Mo(CO)2": "triplet", "Mo(CO)2⁺": "sextet", "Mo(CO)2⁻": "doublet"}, "in_ωB97M-V_eV": {"adiabatic ionisation energy": 6.62, "adiabatic electron affinity": 1.09}}, {"species": "allyl", "name": "allyl radical", "spins": {"allyl": "doublet", "allyl⁺": "singlet", "allyl⁻": "singlet"}, "in_ωB97M-V_eV": {"adiabatic ionisation energy": 8.01, "adiabatic electron affinity": 0.49}}], "thresholds": [{"bond dissociation energy at 0 K": "Mo(allyl)(CO)2 → Mo(CO)2 + allyl", "eV": {"ωB97M-V": 2.99, "PBE0-D3(BJ)": 2.92, "r²SCAN-D4": 2.81, "B2GP-PLYP-D3(BJ)": 3.13, "CCSD(T)": 3.09}, "agreement": "They agree on its sign, and span 0.32 eV (11% of ωB97M-V's).", "of_which_eV": {"zero-point": -0.12, "spin–orbit": 0.0}}, {"dissociative ionisation": "e⁻ + Mo(allyl)(CO)2 → Mo(CO)2⁺ + allyl + 2 e⁻", "eV": {"ωB97M-V": 9.61, "PBE0-D3(BJ)": 9.99, "r²SCAN-D4": 10.13, "B2GP-PLYP-D3(BJ)": 10.25, "CCSD(T)": 9.89}, "agreement": "They agree on its sign, and span 0.64 eV (7% of ωB97M-V's).", "of_which_eV": {"zero-point": -0.16, "spin–orbit": 0.0}, "dissociation_energy_of_Mo(allyl)(CO)2⁺_into_these_in_ωB97M-V_eV": 3.01}, {"dissociative ionisation": "e⁻ + Mo(allyl)(CO)2 → Mo(CO)2 + allyl⁺ + 2 e⁻", "eV": {"ωB97M-V": 11.0, "PBE0-D3(BJ)": 11.1, "r²SCAN-D4": 11.11, "B2GP-PLYP-D3(BJ)": 11.1, "CCSD(T)": 11.18}, "agreement": "They agree on its sign, and span 0.18 eV (2% of ωB97M-V's).", "of_which_eV": {"zero-point": -0.06, "spin–orbit": 0.0}, "dissociation_energy_of_Mo(allyl)(CO)2⁺_into_these_in_ωB97M-V_eV": 4.4}, {"dissociative attachment": "e⁻ + Mo(allyl)(CO)2 → Mo(CO)2⁻ + allyl", "eV": {"ωB97M-V": 1.9, "PBE0-D3(BJ)": 1.65, "r²SCAN-D4": 1.42, "B2GP-PLYP-D3(BJ)": 1.78, "CCSD(T)": 1.62}, "agreement": "They agree on its sign, and span 0.48 eV (25% of ωB97M-V's).", "of_which_eV": {"zero-point": -0.13, "spin–orbit": 0.0}, "dissociation_energy_of_Mo(allyl)(CO)2⁻_into_these_in_ωB97M-V_eV": 3.56}, {"dissociative attachment": "e⁻ + Mo(allyl)(CO)2 → Mo(CO)2 + allyl⁻", "eV": {"ωB97M-V": 2.5, "PBE0-D3(BJ)": 2.52, "r²SCAN-D4": 2.47, "B2GP-PLYP-D3(BJ)": 2.66, "CCSD(T)": 2.61}, "agreement": "They agree on its sign, and span 0.19 eV (8% of ωB97M-V's).", "of_which_eV": {"zero-point": -0.2, "spin–orbit": 0.0}, "dissociation_energy_of_Mo(allyl)(CO)2⁻_into_these_in_ωB97M-V_eV": 4.17}, {"ion pair": "e⁻ + Mo(allyl)(CO)2 → Mo(CO)2⁺ + allyl⁻ + e⁻", "eV": {"ωB97M-V": 9.13, "PBE0-D3(BJ)": 9.59, "r²SCAN-D4": 9.8, "B2GP-PLYP-D3(BJ)": 9.78, "CCSD(T)": 9.42}, "agreement": "They agree on its sign, and span 0.67 eV (7% of ωB97M-V's).", "of_which_eV": {"zero-point": -0.24, "spin–orbit": 0.0}}]}, {"parts": [{"species": "Mo(allyl)(CO)", "name": "(allyl)(carbonyl)molybdenum", "spins": {"Mo(allyl)(CO)": "doublet", "Mo(allyl)(CO)⁺": "quintet", "Mo(allyl)(CO)⁻": "triplet"}, "in_ωB97M-V_eV": {"adiabatic ionisation energy": 6.28, "adiabatic electron affinity": 0.81}}, {"species": "CO", "name": "carbon monoxide", "spins": {"CO": "singlet", "CO⁺": "doublet"}, "in_ωB97M-V_eV": {"adiabatic ionisation energy": 14.21}, "notes": ["No form of CO⁻ was found that holds its electron and lies less than 1 eV above CO, in ωB97X-D3(BJ) and without zero-point energy."]}], "thresholds": [{"bond dissociation energy at 0 K": "Mo(allyl)(CO)2 → Mo(allyl)(CO) + CO", "eV": {"ωB97M-V": 1.65, "PBE0-D3(BJ)": 1.93, "r²SCAN-D4": 2.03, "B2GP-PLYP-D3(BJ)": 1.93, "CCSD(T)": 1.7}, "agreement": "They agree on its sign, and span 0.38 eV (23% of ωB97M-V's).", "of_which_eV": {"zero-point": -0.09, "spin–orbit": 0.0}}, {"dissociative ionisation": "e⁻ + Mo(allyl)(CO)2 → Mo(allyl)(CO)⁺ + CO + 2 e⁻", "eV": {"ωB97M-V": 7.93, "PBE0-D3(BJ)": 8.44, "r²SCAN-D4": 8.69, "B2GP-PLYP-D3(BJ)": 8.59, "CCSD(T)": 8.26}, "agreement": "They agree on its sign, and span 0.76 eV (10% of ωB97M-V's).", "of_which_eV": {"zero-point": -0.11, "spin–orbit": 0.0}, "dissociation_energy_of_Mo(allyl)(CO)2⁺_into_these_in_ωB97M-V_eV": 1.33}, {"dissociative ionisation": "e⁻ + Mo(allyl)(CO)2 → Mo(allyl)(CO) + CO⁺ + 2 e⁻", "eV": {"ωB97M-V": 15.86, "PBE0-D3(BJ)": 15.91, "r²SCAN-D4": 15.87, "B2GP-PLYP-D3(BJ)": 15.95, "CCSD(T)": 15.69}, "agreement": "They agree on its sign, and span 0.26 eV (2% of ωB97M-V's).", "of_which_eV": {"zero-point": -0.09, "spin–orbit": 0.0}, "dissociation_energy_of_Mo(allyl)(CO)2⁺_into_these_in_ωB97M-V_eV": 9.26}, {"dissociative attachment": "e⁻ + Mo(allyl)(CO)2 → Mo(allyl)(CO)⁻ + CO", "eV": {"ωB97M-V": 0.84, "PBE0-D3(BJ)": 1.0, "r²SCAN-D4": 1.03, "B2GP-PLYP-D3(BJ)": 1.02, "CCSD(T)": 0.68}, "agreement": "They agree on its sign, and span 0.35 eV (42% of ωB97M-V's).", "of_which_eV": {"zero-point": -0.12, "spin–orbit": 0.0}, "dissociation_energy_of_Mo(allyl)(CO)2⁻_into_these_in_ωB97M-V_eV": 2.51}, {"ion pair": "e⁻ + Mo(allyl)(CO)2 → Mo(allyl)(CO)⁻ + CO⁺ + e⁻", "eV": {"ωB97M-V": 15.06, "PBE0-D3(BJ)": 14.97, "r²SCAN-D4": 14.87, "B2GP-PLYP-D3(BJ)": 15.04, "CCSD(T)": 14.68}, "agreement": "They agree on its sign, and span 0.38 eV (3% of ωB97M-V's).", "of_which_eV": {"zero-point": -0.11, "spin–orbit": 0.0}}]}], "notes": ["In ωB97M-V the lowest dissociative ionisation here is e⁻ + Mo(allyl)(CO)2 → Mo(allyl)(CO)⁺ + CO + 2 e⁻, at 7.93 eV. It's the lowest in the other methods too.", "In ωB97M-V the lowest dissociative attachment here is e⁻ + Mo(allyl)(CO)2 → Mo(allyl)(CO)⁻ + CO, at 0.84 eV. It's the lowest in the other methods too."]}, "structures": [{"species": "Mo(allyl)(CO)2", "spin": "doublet", "⟨S²⟩_in_ωB97M-V": 0.76, "spins_relaxed": ["doublet", "quartet"], "electronic_energies_of_other_low_spins_over_this_one_eV": {"quartet": {"ωB97M-V": 0.07, "PBE0-D3(BJ)": 0.15, "r²SCAN-D4": 0.22, "B2GP-PLYP-D3(BJ)": 0.36}}, "in_ωB97X-D3(BJ)": {"parts": [{"part": "Mo", "count": 1, "Hirshfeld_charge_e": 0.44, "Hirshfeld_spin": 0.67}, {"part": "allyl", "count": 1, "distances_Å": {"Mo–C": [2.205, 2.219, 2.255]}, "Hirshfeld_charge_e": -0.13, "Hirshfeld_spin": 0.1}, {"part": "CO", "count": 1, "distances_Å": {"Mo–C": 2.008}, "Hirshfeld_charge_e": -0.1, "Hirshfeld_spin": 0.18}, {"part": "CO", "count": 1, "distances_Å": {"Mo–C": 1.895}, "Hirshfeld_charge_e": -0.21, "Hirshfeld_spin": 0.05}], "angles_degrees": {"C–Mo–C": [90], "C–Mo–allyl": [97, 116]}, "zero_point_energy_eV": 2.365, "atoms_Å": "Mo 0.000 0.000 0.000; C 1.934 0.407 -0.977; C 1.335 -0.716 -1.621; C 0.052 -0.539 -2.189; H 2.882 0.260 -0.453; H 1.831 1.394 -1.454; H 1.765 -1.716 -1.513; H -0.483 -1.396 -2.609; H -0.185 0.434 -2.650; C 0.764 1.219 1.401; O 1.330 1.920 2.113; C 0.627 -1.503 0.970; O 1.067 -2.440 1.497"}}, {"species": "Mo(allyl)(CO)2⁺", "spin": "singlet", "spins_relaxed": ["singlet", "triplet", "quintet"], "electronic_energies_of_other_low_spins_over_this_one_eV": {"triplet": {"ωB97M-V": 0.24, "PBE0-D3(BJ)": 0.35, "r²SCAN-D4": 0.34, "B2GP-PLYP-D3(BJ)": 0.48}}, "starts_relaxed": {"by the learned potential": 66, "by DFT": 7}, "in_ωB97X-D3(BJ)": {"parts": [{"part": "Mo", "count": 1, "Hirshfeld_charge_e": 0.72}, {"part": "allyl", "count": 1, "distances_Å": {"Mo–C": [2.151, 2.255, 2.255]}, "Hirshfeld_charge_e": 0.21}, {"part": "CO", "count": 2, "distances_Å": {"Mo–C": 1.959}, "Hirshfeld_charge_e": 0.04}], "angles_degrees": {"C–Mo–C": [81], "C–Mo–allyl": [98]}, "zero_point_energy_eV": 2.433, "atoms_Å": "Mo 0.000 0.000 0.000; C -0.684 -0.438 2.103; C 0.144 -1.458 1.574; C 1.485 -1.116 1.279; H -0.278 0.262 2.839; H -1.761 -0.625 2.189; H -0.290 -2.400 1.207; H 2.040 -0.463 1.959; H 2.101 -1.830 0.719; C 1.703 0.967 -0.052; O 2.681 1.549 -0.055; C -0.587 1.681 0.818; O -0.897 2.662 1.304"}}, {"species": "Mo(allyl)(CO)2⁻", "spin": "singlet", "spins_relaxed": ["singlet", "triplet", "quintet"], "electronic_energies_of_other_low_spins_over_this_one_eV": {"triplet": {"ωB97M-V": 0.21, "PBE0-D3(BJ)": 0.25, "r²SCAN-D4": 0.25, "B2GP-PLYP-D3(BJ)": 0.46}}, "starts_relaxed": {"by the learned potential": 48, "by DFT": 6}, "in_ωB97X-D3(BJ)": {"parts": [{"part": "Mo", "count": 1, "Hirshfeld_charge_e": 0.3}, {"part": "allyl", "count": 1, "distances_Å": {"Mo–C": [2.171, 2.207, 2.294]}, "Hirshfeld_charge_e": -0.52}, {"part": "CO", "count": 1, "distances_Å": {"Mo–C": 1.938}, "Hirshfeld_charge_e": -0.37}, {"part": "CO", "count": 1, "distances_Å": {"Mo–C": 1.866}, "Hirshfeld_charge_e": -0.41}], "angles_degrees": {"C–Mo–C": [83], "C–Mo–allyl": [103, 126]}, "zero_point_energy_eV": 2.32, "atoms_Å": "Mo 0.000 0.000 0.000; C 1.868 0.380 -1.112; C 1.204 -0.771 -1.634; C -0.119 -0.660 -2.194; H 2.858 0.266 -0.659; H 1.719 1.351 -1.615; H 1.642 -1.764 -1.477; H -0.596 -1.567 -2.585; H -0.339 0.242 -2.794; C 0.654 0.989 1.534; O 1.171 1.567 2.420; C 0.406 -1.481 1.061; O 0.709 -2.438 1.696"}}], "notes_on_the_results": {"doubts": ["ωB97M-V is 0.38 eV from CCSD(T) for e⁻ + Mo(allyl)(CO)2 → Mo(allyl)(CO)⁻ + CO⁺ + e⁻, so the main value is unsure.", "CCSD(T) is unsure, since its triples move it by 1.09 eV for e⁻ + Mo(allyl)(CO)2 → Mo(CO)2⁺ + allyl + 2 e⁻ (and over 0.6 eV for 2 more thresholds).", "The quartet of Mo(allyl)(CO)2 lies too close to its doublet to be sure of its spin.", "The singlet of Mo(CO)2 lies too close to its triplet to be sure of its spin.", "The quartet of Mo(allyl)(CO) lies too close to its doublet to be sure of its spin.", "In the reference determinant of B2GP-PLYP-D3(BJ), Mo(allyl)(CO) is a mixture of spins (⟨S²⟩ is 0.90, against 0.75 for a pure doublet), which makes B2GP-PLYP-D3(BJ) less sure.", "The methods disagree on the spin of Mo(allyl)(CO)⁺: the triplet is lower in r²SCAN-D4 and B2GP-PLYP-D3(BJ), by up to 0.05 eV. The relaxed Mo(allyl)(CO)⁺ is taken as the quintet in every method.", "The methods disagree on the spin of Mo(allyl)(CO)⁻: the quintet is lower in ωB97M-V, by up to 0.03 eV. The relaxed Mo(allyl)(CO)⁻ is taken as the triplet in every method.", "The singlet of Mo(allyl)(CO)⁻ lies too close to its triplet to be sure of its spin.", "In the reference determinant of B2GP-PLYP-D3(BJ), Mo(allyl)(CO)⁻ is a mixture of spins (⟨S²⟩ is 2.20, against 2.00 for a pure triplet), which makes B2GP-PLYP-D3(BJ) less sure."]}, "run_times": ["ωB97X-D3(BJ) relaxations of a neutral species, with its vibrations, and its single points in four functionals and with spin–orbit coupling, and its ions at that structure, its Hartree–Fock orbitals and its dipole in small fields, in PySCF, 2 runs (11 to 13 atoms): 1,319 to 1,951 s each on 8 vCPUs (AMD EPYC).", "CCSD(T) in a quadruple-zeta basis, in PySCF, 6 runs (13 atoms): 658 to 6,072 s each on 32 vCPUs (AMD EPYC, Intel Xeon).", "search over the ions' shapes, conformers and spins, with the learned potential OrbMol-v2, 4 runs (5 to 13 atoms): 36 to 153 s each on 4 vCPUs (AMD EPYC).", "ωB97X-D3(BJ) relaxations of a cation, with its vibrations, and its single points in four functionals and with spin–orbit coupling, in PySCF, 2 runs (11 to 13 atoms): 1,054 to 1,118 s each on 8 vCPUs (AMD EPYC, Intel Xeon).", "ωB97X-D3(BJ) relaxations of an anion, with its vibrations, and its single points in four functionals and with spin–orbit coupling, in PySCF, 2 runs (11 to 13 atoms): 1,649 to 2,601 s each on 8 vCPUs (AMD EPYC).", "ωB97X-D3(BJ) relaxations of a neutral species, with its vibrations, and its single points in four functionals and with spin–orbit coupling, and its ions at that structure, its Hartree–Fock orbitals and its dipole in small fields, in PySCF, 3 runs (2 to 8 atoms): 21 to 993 s each on 4 vCPUs (AMD EPYC).", "CCSD(T) in a quadruple-zeta basis, in PySCF, 12 runs (5 to 11 atoms): 357 to 3,189 s each on 16 vCPUs (AMD EPYC).", "ωB97X-D3(BJ) relaxations of a cation, with its vibrations, and its single points in four functionals and with spin–orbit coupling, in PySCF, 3 runs (2 to 8 atoms): 26 to 867 s each on 4 vCPUs (AMD EPYC, Intel Xeon).", "ωB97X-D3(BJ) relaxations of an anion, with its vibrations, and its single points in four functionals and with spin–orbit coupling, in PySCF, 2 runs (5 to 8 atoms): 205 to 1,333 s each on 4 vCPUs (AMD EPYC).", "CCSD(T) in a quadruple-zeta basis, in PySCF, 5 runs (2 to 8 atoms): 7 to 119 s each on 4 vCPUs (AMD EPYC).", "search over shapes, conformers and spins, with the learned potential OrbMol-v2 (11 atoms): 96 s on 4 vCPUs (AMD EPYC).", "ωB97X-D3(BJ) relaxations of an anion, in PySCF (2 atoms): 14 s on 4 vCPUs (AMD EPYC)."]}